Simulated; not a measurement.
{"formula": "Ge2O3", "space_group": "R-3", "property": "lattice thermal conductivity", "of": {"temperature_K": 300}, "method": {"name": "the phonons' Boltzmann equation with three-phonon, four-phonon and isotope scattering, and wave-like tunnelling between branches, on forces from r²SCAN+rVV10", "program": "The DFT code, phono3py 4.13 and FourPhonon 1.3, with our own scripts for the force constants", "known_error": "In our test of r²SCAN+rVV10 near 300 K on 14 crystals of layers or chains, and none of molecules, it was typically a factor of 1.4 from the measured value, and mostly too high."}, "notes": ["The conductivity is a mean over directions, for the perfect lattice as it is at 0 K, whether or not that survives to this temperature.", "The force constants were fitted to the forces in 142 randomly displaced supercells, with Born charges found by perturbation theory with r²SCAN.", "The strongest bonds set the cubic forces' share, which says little of a loosely held atom.", "The carriers' medians are weighted by the heat that each mode carries, and that of the free path needn't be the product of the other two. These medians follow whichever modes still carry the heat, so more scattering can raise them.", "Branches are counted from the lowest at each wavevector.", "The phonons' mesh has 1,089 wavevectors, and a listed mode's share of the heat is that of all its equivalent wavevectors together. The modes nearest Γ also stand for the longer waves that the mesh misses, so their shares, and those of the lowest frequencies, depend on the mesh.", "Tunnelling between branches is in the conductivity, and is left out of the shares of the heat and of the medians.", "An element's sites are numbered in the order in which the structure lists them.", "Wavevectors q are in the reciprocal axes of the conventional cell.", "The remaining notes are on the crystal's structure and ground state.", "The gap in r²SCAN+rVV10 is typically 20 to 30% too narrow, by our tests."], "caution": "Some of these results are doubtful; see the notes after them.", "values": {"conductivity_W_per_m_K": 28, "conductivity_by_axis_W_per_m_K": null, "isotopically_pure_conductivity_W_per_m_K": 29, "conductivity_in_100_nm_grains_W_per_m_K": 9.8, "frequency_below_which_heat_is_carried_in_100_nm_grains_cm-1": {"50%": 78, "90%": 188}, "percent_of_heat_by_the_lowest_three_branches_in_100_nm_grains": 85, "lattice_thermal_diffusivity_mm2_per_s": 12, "isochoric_heat_capacity_MJ_per_m3_K": 2.32, "heat_carriers": {"median_free_path_nm": 200, "median_speed_km_per_s": 3.8, "median_lifetime_ps": 51, "percent_of_heat_capacity_that_carries_half_the_heat": 0.87}, "frequency_below_which_heat_is_carried_cm-1": {"50%": 53, "90%": 123}, "percent_of_heat_by_frequency_cm-1": {"0 to 20": 9, "20 to 40": 18, "40 to 60": 36, "60 to 80": 9, "80 to 100": 15, "100 to 120": 2, "120 to 140": 6, "140 to 160": 1, "160 to 180": 1, "over 180": 4}, "percent_of_heat_by_branch": {"1": 25, "2": 26, "3": 43, "4": 1, "5": 0, "6": 1, "7 to 30": 4}, "modes_that_carry_the_most_heat": [{"branch": 3, "at": "q = (1/11, 0, 0)", "equivalent_wavevectors": 6, "frequency_cm-1": 50, "speed_km_per_s": 6.8, "lifetime_ps": 86, "percent_of_heat": 5.4}, {"branch": 3, "at": "q = (1/11, 0, 1/3)", "equivalent_wavevectors": 6, "frequency_cm-1": 51, "speed_km_per_s": 6.6, "lifetime_ps": 86, "percent_of_heat": 4.2}, {"branch": 3, "at": "q = (0, 1/11, 1/3)", "equivalent_wavevectors": 6, "frequency_cm-1": 51, "speed_km_per_s": 6.6, "lifetime_ps": 78, "percent_of_heat": 3.8}, {"branch": 2, "at": "q = (1/11, 0, 0)", "equivalent_wavevectors": 6, "frequency_cm-1": 30, "speed_km_per_s": 4.1, "lifetime_ps": 110, "percent_of_heat": 2.5}, {"branch": 3, "at": "q = (1/11, 0, 2/3)", "equivalent_wavevectors": 6, "frequency_cm-1": 53, "speed_km_per_s": 6.3, "lifetime_ps": 72, "percent_of_heat": 2.5}, {"branch": 3, "at": "q = (0, 1/11, 2/3)", "equivalent_wavevectors": 6, "frequency_cm-1": 52, "speed_km_per_s": 6.3, "lifetime_ps": 65, "percent_of_heat": 2.2}, {"branch": 1, "at": "q = (1/11, 0, 0)", "equivalent_wavevectors": 6, "frequency_cm-1": 11, "speed_km_per_s": 1.8, "lifetime_ps": 500, "percent_of_heat": 2.2}, {"branch": 2, "at": "q = (0, 1/11, 1/3)", "equivalent_wavevectors": 6, "frequency_cm-1": 32, "speed_km_per_s": 4.0, "lifetime_ps": 110, "percent_of_heat": 2.0}], "heat_capacity_weighted_anharmonic_linewidth_percent_of_frequency": 1.4, "cubic_forces_at_classical_thermal_displacements_percent_of_harmonic": 13, "four_phonon_percent_of_heat_carrying_phonons_scattering": 3, "tunnelling_percent_of_conductivity": 1}, "structure": {"cell": {"a": 4.837, "c": 19.571}, "sites": [["Ge", "6c", 0, 0, 0.1042], ["Ge", "6c", 0, 0, 0.3331], ["O", "18f", 0.0007, 0.3507, 0.053]], "relaxed_in": "r²SCAN+rVV10", "starting_structure": "a calculated one from the Open Quantum Materials Database"}, "ground_state": {"method": "r²SCAN+rVV10", "program": "dft", "energy_above_hull_meV_per_atom": 105, "magnetic_order": "none"}, "notes_on_the_results": {"notes": ["The values by direction aren't settled, since the mesh of phonons is too coarse for them.", "The conductivity would be 5% higher without four-phonon scattering, and 12% lower in the relaxation-time approximation.", "Our own correction for the longest sound waves, which phono3py's mesh samples poorly, gives 12% of the conductivity.", "The grains' walls are taken to scatter every phonon. The conductivity in grains includes 0.25 W/(m K) of tunnelling, which was calculated again with the walls' scattering added to the modes' widths.", "By the fitted force constants, the lowest optical mode at Γ is 150 cm⁻¹, moving the atoms mostly perpendicular to c, with 98% of its kinetic energy on Ge (96% on Ge1); and the lowest mode of the waves that double the cell, at q = (0, 0, 3/2), is 24 cm⁻¹, moving the atoms mostly perpendicular to c, with 75% of its kinetic energy on Ge (38% on Ge2 and 37% on Ge1) and 25% on O. Under 40 cm⁻¹ the fit can be off by tens of cm⁻¹, and can hide a weak instability. A mode can be low because its atoms are heavy, so these shares needn't show which atom is held most loosely.", "A separate calculation of its harmonic spectrum, by frozen waves, found no imaginary mode at its own wavevectors."]}, "run_times": {"this_property": ["Drawing of randomly displaced supercells: 2 s on 4 vCPUs (AMD EPYC).", "r²SCAN+rVV10 single point, 100 runs: from 5 s (30 atoms, 6 k-points) to 15 s (40 atoms, 2×2×2 k-mesh) on 4 vCPUs (AMD EPYC), summing to 16 min.", "r²SCAN+rVV10 single point, 46 runs (50 atoms): from 5 s to 13 s (both of those: 6 k-points) on 16 vCPUs (AMD EPYC), summing to 7.2 min.", "r²SCAN DFPT permittivity and Born charges with their ground state (10 atoms, 81 k-points, further k-points of its own for the field's response): 8 s on 16 vCPUs (AMD EPYC).", "phono3py and FourPhonon, phonon Boltzmann transport with three-phonon scattering and randomly sampled four-phonon processes, after a fit of force constants to given forces (10 atoms, 1,089 three-phonon q-points): 5.6 min on 16 vCPUs (AMD EPYC).", "Together these used 4.5 vCPU-hours."]}}